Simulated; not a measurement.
{"formula": "Nb4Mo3Mn", "space_group": "P4/mmm", "property": "orbital make-up of the electronic states", "method": {"name": "r²SCAN, with Löwdin's projections of the states", "program": "our DFT code", "known_error": "In our tests on 61 crystals, our DFT code and VASP agreed within 0.05 eV on a centre and 1 point on a share nine times in ten, but another choice of orbitals often changes a share by 10 to 60% of itself, and typically moves a centre by 0.1 eV, or by 0.3 for an early metal's d and 0.7 for a metal's p."}, "notes": ["Our DFT code projects the states on free atoms' orbitals, made orthogonal by Löwdin's method, and our own script averages over energy, so counts and shares are approximate.", "A shell's centre is the mean energy of the middle 80% of its filled states, over all its element's atoms, and its marks are the means around their 10% and 90% points. Its count includes its share of the bonds, so a formally empty shell has one too.", "Energies are from the Fermi level, and states are counted down to −12 eV, or −17 for Nb 4d and Mo 4d. A shell may have gaps between its marks, so its centre is a mean and needn't be a level. Weight in a distant band can pull a mark far out, and the centre too.", "Densities of states are of both spins, and are converged to about 5%, except beside narrow peaks and in dips. Those at the Fermi level are averaged over about 0.1 eV, so beside a steep edge they take in its tail.", "The rest of the states lies in shells that aren't named, such as most elements' outer s, or in no orbital, as between the atoms. Most metals' empty p shells aren't projected on, so their neighbours' counts and shares take in part of that weight.", "The remaining notes are on the crystal's structure and ground state.", "r²SCAN can give a metal moments that are too large, or that the real one lacks, and can choose the wrong order."], "values": {"filled_shells": {"Nb 4d": {"electrons_per_atom": 4.2, "centre_eV": -2.17, "lower_mark_eV": -3.9, "upper_mark_eV": -0.6}, "Mo 4d": {"electrons_per_atom": 5.3, "centre_eV": -2.05, "lower_mark_eV": -3.8, "upper_mark_eV": -0.6}, "Mn 3d": {"electrons_per_atom": 5.7, "centre_eV": -2.18, "lower_mark_eV": -3.5, "upper_mark_eV": -0.5}}, "states_at_the_fermi_level_per_eV_per_atom": 0.61, "mean_states_per_eV_per_atom_in_ranges_from_the_fermi_level": {"−1.5 to 0 eV": 1.21, "−0.3 to 0 eV": 0.78, "0 to 0.3 eV": 0.61, "0 to 1.5 eV": 0.59}, "shares_at_the_fermi_level_percent": {"Nb 4d": 36, "Mo 4d": 32, "Mn 3d": 14, "the rest": 18}, "states_at_the_fermi_level_per_eV_per_atom_of_its_element": {"Nb 4d": 0.43, "Mo 4d": 0.52, "Mn 3d": 0.69}}, "structure": {"cell": {"a": 3.21, "c": 12.733}, "sites": [["Nb", "2g", 0, 0, 0.1265], ["Nb", "2g", 0, 0, 0.3767], ["Mo", "1c", 0.5, 0.5, 0], ["Mo", "2h", 0.5, 0.5, 0.254], ["Mn", "1d", 0.5, 0.5, 0.5]], "relaxed_in": "r²SCAN", "starting_structure": "a calculated one from the Alexandria database"}, "ground_state": {"method": "r²SCAN", "program": "our DFT code", "energy_above_hull_meV_per_atom": 37, "magnetic_order": "antiferromagnetic"}, "notes_on_the_results": {"notes": ["Within 1.5 eV of the Fermi level the density of states, per eV and atom and averaged over about 0.1 eV, is highest (1.43) at −0.65 eV. Within 1.5 eV of the Fermi level it is lowest (0.46) at +1.20 eV."]}, "run_times": {"this_property": ["Our DFT code, r²SCAN single point with density of states (16 atoms, 363 k-points, 1,200-point k-mesh for the density of states, spin-polarised): 51 s on 16 vCPUs (AMD EPYC)."]}}